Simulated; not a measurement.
{"formula": "HoRh2", "space_group": "Fd-3m", "property": "relaxed structure and ground state", "method": {"name": "PBEsol", "program": "our DFT code", "in_general": "The crystal is relaxed with density functional theory in our DFT code, a plane-wave PAW code, using PBEsol, a GGA functional, with spin. DFT starts from a learned potential's guess (PET-MAD or PET-OMat) where that lies near the starting structure, and from the starting structure too where the guess goes far. A few collinear magnetic orders are tried wherever a moment survives, and the relaxation keeps the starting symmetry unless such an order lowers it. All this is at 0 K, for perfectly ordered crystals, without zero-point energy, spin–orbit coupling, a Hubbard U or long-range dispersion forces.", "caveats": ["Holding 4f in the core can leave false steps in formation energy against La and Lu, which keep it in the valence. We haven't measured them in PBEsol. A frozen 4f shell overstates the lanthanides' contraction. In our r²SCAN tests against measured cells, insulators' volumes were typically 2% too large with Pr or Nd and 1 to 2% too small with Dy to Tm, against 0.5% too large with Y, La or Lu.", "Our PAW files hold the 4f electrons of Ho in the core, as those of a trivalent ion, so its 4f moments and levels are left out unless a method treats that shell by name."]}, "notes": ["Ho is calculated as trivalent, with its 4f electrons held in the core, so their moment and levels are left out. Its PAW file is pslibrary's, regenerated by Quantum ESPRESSO 7.5's atomic code with an added f projector that was set by agreement with VASP.", "Holding 4f in the core can leave false steps in formation energy against La and Lu, which keep it in the valence. We haven't measured them in PBEsol. A frozen 4f shell overstates the lanthanides' contraction. In our r²SCAN tests against measured cells, insulators' volumes were typically 2% too large with Pr or Nd and 1 to 2% too small with Dy to Tm, against 0.5% too large with Y, La or Lu."], "values": {"volume_Å3_per_atom": 16.97, "density_g_per_cm3": 12.09, "formation_energy_eV_per_atom": -0.75, "band_gap_eV": 0.0, "magnetic_order_without_4f_moments": "none"}, "structure": {"origin_choice": 2, "cell": {"a": 7.413}, "sites": [["Ho", "8a", 0.125, 0.125, 0.125], ["Rh", "16d", 0.5, 0.5, 0.5]], "relaxed_in": "PBEsol", "starting_structure": "a measured one from the Crystallography Open Database", "before_relaxation": {"space_group": "Fd-3m", "origin_choice": 2, "cell": {"a": 7.425}, "sites": [["Ho", "8a", 0.125, 0.125, 0.125], ["Rh", "16d", 0.5, 0.5, 0.5]]}}, "measured": ["Measured at an unlisted temperature: a = 7.425 Å (Loebich and Raub, Journal of the Less-Common Metals 46, 1, 1976; COD 1522391). The relaxed volume is 0.5% smaller."], "notes_on_the_results": {"notes": ["Relaxed HoRh₂: space group Fd-3m, 6 atoms in the primitive cell, 16.97 Å³ per atom, 12.09 g/cm³", "Neighbours: Ho has 12 Rh at 3.07 Å and 4 Ho at 3.21 Å. Rh has 6 Rh at 2.62 Å and 6 Ho at 3.07 Å [icosahedron].", "Formation energy: −0.750 eV per atom, from hcp Ho (space group P6_3/mmc) and fcc Rh (space group Fm-3m).", "Magnetism: no moments. No lower state came from starting with parallel spins. Ho's 4f moment is left out, since its 4f electrons are held in the core.", "Band gap (PBEsol): none, so it is a metal. The density of states at the Fermi level, averaged over about 0.1 eV, is 0.49 per eV per atom."]}, "run_times": {"this_calculation": ["Our DFT code, PBEsol single point, 5 runs (6 atoms): from 4 s (7×7×7 k-mesh, light settings) to 8 s (7×7×7 k-mesh, spin-polarised, light settings) on 4 vCPUs (Intel Xeon), summing to 27 s.", "Our DFT code, PBEsol relaxation (6 atoms, 7×7×7 k-mesh, 5 steps): 13 s on 4 vCPUs (Intel Xeon).", "Our DFT code, PBEsol single point with band energies (6 atoms, 432 k-points, bands at 83 k-points): 8 s on 4 vCPUs (Intel Xeon).", "Together these used 3.2 vCPU-minutes."]}}